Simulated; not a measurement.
{"formula": "Hf5CuPb3", "space_group": "P6_3/mcm", "property": "orbital make-up of the electronic states", "method": {"name": "r²SCAN, with Löwdin's projections of the states", "program": "our DFT code", "known_error": "In our tests on 61 crystals, our DFT code and VASP agreed within 0.05 eV on a centre and 1 point on a share nine times in ten, but another choice of orbitals often changes a share by 10 to 60% of itself, and typically moves a centre by 0.1 eV, or by 0.3 for an early metal's d and 0.7 for a metal's p."}, "notes": ["Our DFT code projects the states on free atoms' orbitals, made orthogonal by Löwdin's method, and our own script averages over energy, so counts and shares are approximate.", "A shell's centre is the mean energy of the middle 80% of its filled states, over all its element's atoms, and its marks are the means around their 10% and 90% points. Its count includes its share of the bonds, so a formally empty shell has one too.", "Energies are from the Fermi level, and states are counted down to −12 eV, or −17 for Hf 5d, Pb 6s and Pb 6p. A shell may have gaps between its marks, so its centre is a mean and needn't be a level. Weight in a distant band can pull a mark far out, and the centre too.", "Densities of states are of both spins, and are converged to about 5%, except beside narrow peaks and in dips. Those at the Fermi level are averaged over about 0.1 eV, so beside a steep edge they take in its tail.", "The rest of the states lies in shells that aren't named, such as most elements' outer s, or in no orbital, as between the atoms. Most metals' empty p shells aren't projected on, so their neighbours' counts and shares take in part of that weight.", "These states are calculated without spin–orbit coupling, which would split Hf 5d and Pb 6p."], "values": {"filled_shells": {"Hf 5d": {"electrons_per_atom": 3.1, "centre_eV": -1.85, "lower_mark_eV": -5.8, "upper_mark_eV": -0.3}, "Cu 3d": {"electrons_per_atom": 9.6, "centre_eV": -3.56, "lower_mark_eV": -4.1, "upper_mark_eV": -2.4}, "Pb 6s": {"electrons_per_atom": 1.4, "centre_eV": -9.49, "lower_mark_eV": -10.6, "upper_mark_eV": -6.2}, "Pb 6p": {"electrons_per_atom": 3.0, "centre_eV": -2.96, "lower_mark_eV": -5.6, "upper_mark_eV": -1.2}}, "states_at_the_fermi_level_per_eV_per_atom": 0.68, "mean_states_per_eV_per_atom_in_ranges_from_the_fermi_level": {"−1.5 to 0 eV": 0.77, "−0.3 to 0 eV": 0.77, "0 to 0.3 eV": 0.63, "0 to 1.5 eV": 0.46}, "shares_at_the_fermi_level_percent": {"Hf 5d": 84, "Pb 6p": 5, "Cu 3d": 2, "Pb 6s": 1, "the rest": 8}, "states_at_the_fermi_level_per_eV_per_atom_of_its_element": {"Hf 5d": 1.03, "Cu 3d": 0.11, "Pb 6s": 0.013, "Pb 6p": 0.11}}, "structure": {"cell": {"a": 8.662, "c": 5.854}, "sites": [["Hf", "4d", "1/3", "2/3", 0], ["Hf", "6g", 0.2554, 0, 0.25], ["Cu", "2b", 0, 0, 0], ["Pb", "6g", 0.6114, 0, 0.25]], "relaxed_in": "r²SCAN", "starting_structure": "a calculated one from the Materials Project"}, "ground_state": {"method": "r²SCAN", "program": "our DFT code", "energy_above_hull_meV_per_atom": 0, "magnetic_order": "none"}, "notes_on_the_results": {"notes": ["Within 1.5 eV of the Fermi level the density of states, per eV and atom and averaged over about 0.1 eV, is highest (0.86) at −0.80 eV. Within 1.5 eV of the Fermi level it is lowest (0.34) at +0.90 eV."]}, "run_times": {"this_property": ["Our DFT code, r²SCAN single point with density of states (18 atoms, 150 k-points, 891-point k-mesh for the density of states): 42 s on 16 vCPUs (AMD EPYC)."]}}